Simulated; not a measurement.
{"formula": "Cu2GeF8", "space_group": "C2/m", "property": "relaxed structure and formation energy", "method": {"name": "r²SCAN+U+rVV10 (U = 3 eV on Cu)", "program": "dft", "known_error": "On oxides, oxysalts and halides of mono- and divalent Cu in our tests, each left out of the fit of its elements' energies, it missed measured formation enthalpies by 0.02 eV per atom on average. Its competing phases and elements may have used one too. Put on one zero, their energies agreed within 0.13 meV per atom in nine of ten, but about one magnetic run in fifty ended in another state."}, "notes": ["A learned potential took the relaxation's first steps, and DFT finished it. No distortion of lower symmetry was looked for, except any that an order of spins or orbitals brings, so the crystal may be unstable against one.", "The hull is built from a list of measured and predicted phases of these elements, in the same method. Most of those were relaxed by a learned potential and then loosely by DFT, which in a few left the potential's cell as it was.", "The energies of the metals with a U, and of O₂, F₂ and Cl₂, each have a shift that is fitted to measured formation enthalpies.", "A label such as F1 counts that element's sites, in the structure's order.", "The formation energy is relative to Cu's fitted energy, diamond Ge and F₂'s fitted energy.", "Our list of phases has no other structure of this formula, so none was compared.", "Its gap is called direct or indirect in the zone of the magnetic cell, which is twice as large as the crystal's primitive cell and folds its bands.", "In our tests on five chlorides and bromides, the gap in r²SCAN with a U was up to 1.5 eV too narrow. We have tested no fluoride, whose gap may be several eV too narrow.", "r²SCAN+U+rVV10 can choose the wrong magnetic order, or give one to a crystal that really has none."], "caution": "Some of these results are doubtful; see the notes after them.", "values": {"formation_energy_eV_per_atom": -2.157, "energy_above_hull_meV_per_atom": 86, "band_gap_eV": 3.23, "gap_is_direct": false, "least_direct_gap_eV": 3.32, "density_g_per_cm3": 4.6, "volume_Å3_per_atom": 11.53, "magnetic_order": "antiferromagnetic", "kind_of_order_is_decided_in_this_method": true, "net_moment_μB_per_formula_unit": 0.0, "dimensions_of_bonding": 2, "is_polar": false, "nearest_neighbours_Å": {"Ge–F": 1.8, "Cu–F": 1.85}, "neighbours": {"Cu": "7 F (3 at 1.85 to 1.92, 2 at 2.16 and 2 at 2.55 Å)", "Ge": "6 F (4 at 1.80 and 2 at 1.81 Å) [GeF₆ octahedron, angles 86 to 94°]", "F1": "1 Ge at 1.81 Å and 1 Cu at 1.92 Å (Ge–F–Cu 176°)", "F2": "2 Cu at 1.85 and 1.91 Å (99° apart)", "F3": "1 Ge at 1.80 Å and 2 Cu at 2.16 and 2.55 Å"}, "shortest_distances_of_other_pairs_Å": {"Cu–Cu": 2.87, "Cu–Ge": 3.09}, "lowest_mixture_of_other_formulas": [{"formula": "CuGeF6", "space_group": "P-1", "share_of_atoms": 0.727, "formation_energy_eV_per_atom": -2.379, "structure_is_by_analogy": true}, {"formula": "CuF2", "space_group": "P2_1/c", "share_of_atoms": 0.273, "formation_energy_eV_per_atom": -1.88, "structure_is_from": "the Materials Project"}], "energy_above_that_mixture_meV_per_atom": 86}, "structure": {"cell": {"a": 7.84, "b": 7.089, "c": 4.697, "beta": 103.6}, "sites": [["Cu", "4i", 0.3218, 0, 0.528], ["Ge", "2a", 0, 0, 0], ["F", "4i", 0.1624, 0, 0.7821], ["F", "4i", 0.4439, 0, 0.2352], ["F", "8j", 0.1267, 0.1723, 0.2417]], "relaxed_in": "r²SCAN+U+rVV10 (U = 3 eV on Cu)", "before_relaxation": {"source": "a calculated one from the Alexandria database", "space_group": "C2/m", "cell": {"a": 7.837, "b": 7.693, "c": 4.881, "beta": 101.86}, "sites": [["Cu", "4i", 0.316, 0, 0.5119], ["Ge", "2a", 0, 0, 0], ["F", "4i", 0.1712, 0, 0.787], ["F", "4i", 0.4579, 0, 0.2447], ["F", "8j", 0.1241, 0.1609, 0.2341]]}}, "notes_on_the_results": {"notes": ["Through its 7 F, Cu shares edges with 3 Cu and 1 Ge, and corners with 3 Ge. Through its 6 F, Ge shares edges with 2 Cu, and corners with 6 Cu.", "The strongest bonds, judged by their lengths, form layers, and the shortest contact between those is Cu–F at 2.55 Å.", "Occupations of the d shells' natural orbitals, out of 1 for each spin, with U = 3 eV on Cu: Cu, majority 1.00 × 2, 0.99 × 3 and minority 1.00 × 3, 0.99, 0.21.", "The electrons with a U may settle in several states, and this is the lowest that a search found in this cell."]}, "run_times": {"relaxation_and_ground_state": ["The learned potential PET-MAD, first guess at the structure, which DFT may not use (11 atoms): 11 s on 4 vCPUs (Intel Xeon).", "r²SCAN+U+rVV10 single point, 12 runs: from 10 s (11 atoms, 75 k-points, light settings) to 19 s (11 atoms, 96 k-points, spin-polarised, light settings) on 4 vCPUs, summing to 2.9 min.", "r²SCAN+U+rVV10 single point, 17 runs (spin-polarised, light settings): from 7 s (22 atoms, 40 k-points) to 25 s (44 atoms, 32 k-points) on 16 vCPUs (AMD EPYC), summing to 3.2 min.", "r²SCAN+U+rVV10 search for the lowest filling of the orbitals, 2 runs (spin-polarised, light settings): 22 s (22 atoms, 12 k-points) and 51 s (11 atoms, 3×3×3 k-mesh) on 4 vCPUs (AMD EPYC).", "r²SCAN+U+rVV10 relaxation, 6 runs (spin-polarised): from 12 s (22 atoms, 45 k-points, 2 steps) to 22 s (22 atoms, 36 k-points, 10 steps) on 16 vCPUs (AMD EPYC), summing to 1.8 min.", "r²SCAN+U+rVV10 single point with band energies, 2 runs (22 atoms, 162 k-points, spin-polarised): 21 s (bands at 40 k-points) and 29 s (bands at 105 k-points) on 16 vCPUs (AMD EPYC).", "Together these used 1.8 vCPU-hours."]}}